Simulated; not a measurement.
{"formula": "Y4PdGe8", "space_group": "Pmm2", "property": "electric field gradients and quadrupole couplings", "method": {"name": "r²SCAN", "program": "our DFT code", "known_error": "In our tests on 74 crystals, 83 quadrupole couplings of various elements lay typically 10% from the measured ones, and within 25% four times in five, though small ones can be far off."}, "notes": ["The gradients are for atoms at rest. Vzz is the tensor's principal value of largest size. A coupling is the size of eQVzz/h, for the isotope's tabulated quadrupole moment Q (Stone, IAEA, INDC(NDS)-0833, 2021). A site's number counts its element's sites in the structure's order.", "The gradient at Pd is what is left of large parts that cancel. In our repeats of gradients over 0.3 × 10²¹ V/m² that passed our other checks, our DFT code's and VASP's sizes differed by over a quarter at 3 of 36 sites of Pd and 12 of 55 of Pt."], "caution": "Some of these results are doubtful; see the notes after them.", "structure": {"cell": {"a": 3.952, "b": 4.049, "c": 16.918}, "sites": [["Y", "1a", 0, 0, 0], ["Y", "1b", 0, 0.5, 0.4867], ["Y", "1c", 0.5, 0, 0.2094], ["Y", "1d", 0.5, 0.5, 0.6993], ["Pd", "1a", 0, 0, 0.7753], ["Ge", "1a", 0, 0, 0.3516], ["Ge", "1a", 0, 0, 0.6316], ["Ge", "1b", 0, 0.5, 0.1544], ["Ge", "1b", 0, 0.5, 0.8658], ["Ge", "1c", 0.5, 0, 0.5403], ["Ge", "1c", 0.5, 0, 0.8663], ["Ge", "1d", 0.5, 0.5, 0.0612], ["Ge", "1d", 0.5, 0.5, 0.3447]], "relaxed_in": "r²SCAN", "starting_structure": "a calculated one from the Alexandria database"}, "values": {"sites": {"Y1": {"Vzz_1e21_V_per_m2": -3.14, "asymmetry": 0.57}, "Y2": {"Vzz_1e21_V_per_m2": -1.65, "asymmetry": 0.11}, "Y3": {"Vzz_1e21_V_per_m2": -1.68, "asymmetry": 0.04}, "Y4": {"Vzz_1e21_V_per_m2": 3.93, "asymmetry": 0.51}, "Pd": {"Vzz_1e21_V_per_m2": 1.55, "asymmetry": 0.97, "isotope": "105Pd", "quadrupole_coupling_size_MHz": 24.7, "highest_NQR_line_MHz": 6.56}, "Ge1": {"Vzz_1e21_V_per_m2": -16.6, "asymmetry": 0.04, "Vzz_axis": "along c", "isotope": "73Ge", "quadrupole_coupling_size_MHz": 78.8, "highest_NQR_line_MHz": 13.1}, "Ge2": {"Vzz_1e21_V_per_m2": -4.15, "asymmetry": 0.63, "Vzz_axis": "along b", "isotope": "73Ge", "quadrupole_coupling_size_MHz": 19.7, "highest_NQR_line_MHz": 3.17}, "Ge3": {"Vzz_1e21_V_per_m2": -9.37, "asymmetry": 0.72, "Vzz_axis": "along b", "isotope": "73Ge", "quadrupole_coupling_size_MHz": 44.4, "highest_NQR_line_MHz": 7.09}, "Ge4": {"Vzz_1e21_V_per_m2": -13.2, "asymmetry": 0.65, "Vzz_axis": "along c", "isotope": "73Ge", "quadrupole_coupling_size_MHz": 62.4, "highest_NQR_line_MHz": 10.0}, "Ge5": {"Vzz_1e21_V_per_m2": -10.2, "asymmetry": 0.25, "Vzz_axis": "along b", "isotope": "73Ge", "quadrupole_coupling_size_MHz": 48.3, "highest_NQR_line_MHz": 8.01}, "Ge6": {"Vzz_1e21_V_per_m2": 13.4, "asymmetry": 0.91, "Vzz_axis": "along b", "isotope": "73Ge", "quadrupole_coupling_size_MHz": 63.7, "highest_NQR_line_MHz": 9.87}, "Ge7": {"Vzz_1e21_V_per_m2": -7.65, "asymmetry": 0.52, "Vzz_axis": "along b", "isotope": "73Ge", "quadrupole_coupling_size_MHz": 36.2, "highest_NQR_line_MHz": 5.91}, "Ge8": {"Vzz_1e21_V_per_m2": -17.9, "asymmetry": 0.05, "Vzz_axis": "along c", "isotope": "73Ge", "quadrupole_coupling_size_MHz": 84.6, "highest_NQR_line_MHz": 14.1}}}, "ground_state": {"method": "r²SCAN", "program": "our DFT code", "energy_above_hull_meV_per_atom": 51, "magnetic_order": "none"}, "notes_on_the_results": {"notes": ["By Löwdin's projections, Ge1's p orbital along the axis of Vzz holds 1.13 electrons, and the two across it 0.79 each on average; Ge6's p orbital along the axis of Vzz holds 0.79 electrons, and the two across it 1.02 each on average; Ge8's p orbital along the axis of Vzz holds 1.15 electrons, and the two across it 0.79 each on average. These counts move charge from anions to cations, so they compare only between sites with like neighbours, and to about 0.03 electron. In our tests such counts followed large changes of a gradient, but not always those of about 10%.", "At Y1, Y2, Y3, Y4 and Pd, a coarser mesh of k-points may change the gradient by up to a quarter, or by 0.04 × 10²¹ V/m² where it is small.", "Where the asymmetry is near 1, Vzz's sign and axis say little."]}, "run_times": {"this_property": ["Our DFT code, r²SCAN single point with electric field gradients, 2 runs (13 atoms): 18 s (324 k-points) and 35 s (702 k-points) on 16 vCPUs (AMD EPYC).", "Our DFT code, r²SCAN single point (13 atoms, 324 k-points): 23 s on 16 vCPUs (AMD EPYC).", "Together these used 20 vCPU-minutes."]}}